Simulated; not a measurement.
{"formula": "FeCo4Ge", "space_group": "C2/m", "property": "electric field gradients and quadrupole couplings", "method": {"name": "r²SCAN", "program": "dft", "known_error": "In our tests on 74 crystals, none a known magnet or with a U, 83 quadrupole couplings lay typically 10% from the measured ones, but small ones can be far off, and in four salts with nearly degenerate d orbitals Fe's Mössbauer splittings were mostly 1.6 to 3 times too large."}, "notes": ["The gradients are for atoms at rest. Vzz is the tensor's principal value of largest size. A coupling is the size of eQVzz/h, for the isotope's tabulated quadrupole moment Q (Stone, IAEA, INDC(NDS)-0833, 2021). A site's number counts its element's sites in the structure's order.", "The gradients are those of the magnetic state, whose order, uneven filling of the orbitals or slight distortion can give a site a gradient or an asymmetry that the structure's symmetry forbids. Where it makes a site's atoms differ, the largest is given. An NQR line leaves out the hyperfine field of that order, which would split it.", "The remaining notes are on the crystal's structure and ground state.", "r²SCAN puts the magnetic metals Cr, Fe and Co too low in energy beside many of their compounds, so one that has been made can seem unstable, most of all where that element is among its competing phases.", "r²SCAN can give a metal moments that are too large, or that the real one lacks, and can choose the wrong order."], "caution": "Some of these results are doubtful; see the notes after them.", "structure": {"cell": {"a": 8.923, "b": 2.91, "c": 5.577, "beta": 107.99}, "sites": [["Fe", "2a", 0, 0, 0], ["Co", "4i", 0.3319, 0, 0.1611], ["Co", "4i", 0.334, 0, 0.6694], ["Ge", "2c", 0, 0, 0.5]], "relaxed_in": "r²SCAN", "starting_structure": "a calculated one from the Alexandria database"}, "values": {"sites": {"Fe": {"Vzz_1e21_V_per_m2": 3.11, "asymmetry": 0.22}, "Co1": {"Vzz_1e21_V_per_m2": -2.1, "asymmetry": 0.67, "Vzz_axis": "at 69° to its shortest bond (to Co)", "isotope": "59Co", "quadrupole_coupling_size_MHz": 21.3, "highest_NQR_line_MHz": 4.35}, "Co2": {"Vzz_1e21_V_per_m2": -2.5, "asymmetry": 0.59, "Vzz_axis": "along c (towards a neighbouring Co)", "isotope": "59Co", "quadrupole_coupling_size_MHz": 25.4, "highest_NQR_line_MHz": 5.25}, "Ge": {"Vzz_1e21_V_per_m2": 4.49, "asymmetry": 0.47, "isotope": "73Ge", "quadrupole_coupling_size_MHz": 21.3, "highest_NQR_line_MHz": 3.49}}}, "ground_state": {"method": "r²SCAN", "program": "dft", "energy_above_hull_meV_per_atom": 89, "magnetic_order": "ferromagnetic"}, "notes_on_the_results": {"notes": ["By Löwdin's projections, Co1's d orbitals hold 7.79 electrons, and dxy + dx²−y² − (dxz + dyz)/2 − dz² is −0.04, with z along the axis of Vzz; Co2's d orbitals hold 7.82 electrons, and dxy + dx²−y² − (dxz + dyz)/2 − dz² is −0.05, with z along the axis of Vzz. These counts move charge from anions to cations, so they compare only between sites with like neighbours, and to about 0.03 electron. A positive imbalance makes Vzz more positive, but uneven p orbitals, which aren't counted, often outweigh it.", "At Fe and Ge, a coarser mesh of k-points may change the gradient by up to a quarter, or by 0.04 × 10²¹ V/m² where it is small.", "The remaining notes are on the crystal's structure and ground state.", "The crystal's relaxation moved far from the starting structure."]}, "run_times": {"this_property": ["r²SCAN single point with electric field gradients, 2 runs (6 atoms, spin-polarised): 1.7 min (2,940 k-points) and 2.9 min (6,075 k-points) on 16 vCPUs (AMD EPYC).", "r²SCAN single point (6 atoms, 1,600 k-points, spin-polarised): 50 s on 16 vCPUs (AMD EPYC).", "Together these used 87 vCPU-minutes."]}}